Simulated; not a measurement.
{"formula": "WSe2", "space_group": "P6_3/mmc", "property": "a dopant's or impurity's charge states, levels and formation energy", "of": {"defect": "Sb on Se's site"}, "series": ["Guests on Se's site in WSe2 (P6_3/mmc)", "Sb on Se's site in different crystals"], "results": {"r²SCAN+rVV10": {"method": {"name": "r²SCAN+rVV10 supercell at one k-point, searched from several starting structures in PBEsol, corrected for its size, and set against HSE06's band edges, with the energies of the states that are stable or nearly so from a larger supercell of 114 atoms at four k-points", "program": "VASP 6.6.1 for the supercells and the alignment of the band edges, and our DFT code for the host's permittivities, gap in HSE06 and competing phases, with our own scripts for the search, the relaxations and the size correction", "known_error": "As it's run here, 23 levels of single acceptors were 0.20 eV from measured ones on average, or 48% of their mean depth, and mostly too deep. It gave no value for 1 more, which may be the harder ones. The tests of the method as it's run here weren't blind: the calculation, and our rules for which values count, were refined after results on those cases had been seen, though nothing was fitted to them. With earlier builds and no larger supercell, a blind test missed our pass mark on 15 acceptors, whose depths were 0.20 eV from measured ones on average (75% of the mean depth), and mostly too large. Formation energies were checked only for 8 interstitial 3d metals in Si, and were 0.43 eV (16%) from measured ones on average, and mostly too low.", "formation_energies": "They are VASP's, all raised by 0.02 eV, which is our DFT code's difference from it on single points at a charge of −1, each with its own elements. That is because VASP's PAW files here are lighter."}, "values": {"host_band_gap_in_HSE06_eV": 1.5, "stable_charges": [0, -1], "transition_levels": [{"charges": "0/-1", "rests_on": "a hydrogen-like model with r²SCAN's band mass", "above_valence_band_eV": 0.09, "below_conduction_band_eV": 1.41, "kind": "shallow acceptor"}], "formation_energy_with_fermi_level_at_valence_band_top_eV": {"0": 1.58, "-1": 1.68}, "formation_energy_with_fermi_level_in_mid_gap_eV": 0.93, "growth_for_these_energies": {"favours_the_defect": "most", "chemical_potentials_from_elements_at_0_K_eV": {"Sb": 0.0, "Se": -0.92}, "in_equilibrium_with": ["elemental Sb", "elemental W"]}}, "bader_charges": {"method": "Bader's partition of r²SCAN+rVV10's density in our DFT code, on VASP's structures and spins, in units of e. They are usually much smaller than formal charges.", "by_the_cell's_charge": {"−1": {"guest": -0.06, "atom_that_it_replaces": -0.59, "nearest_neighbours": [{"element": "W", "count": 3, "mean_charge": 0.99, "in_the_perfect_crystal": 1.18}, {"element": "Se", "count": 6, "mean_charge": -0.63, "in_the_perfect_crystal": -0.59}]}}}, "second_code": {"method": "Our DFT code repeated the stable states in r²SCAN+rVV10 as single points on VASP's structures and spins, with its own PAW files and its own energies of the elements. It then searched each for a lower electronic state, with the spin free and the atoms held. The structures, the band edges, any change in a larger supercell and any hydrogen-like estimate are taken from the first calculation, so those aren't checked.", "formation_energy_from_the_elements_in_mid_gap": {"VASP_eV": 1.82, "dft_eV": 1.84, "difference_as_percent": 1.1}, "search_by_charge": {"−1": "It found no state more than 0.05 eV lower."}}}, "HSE06": {"method": {"name": "HSE06 supercell at one k-point, with the atoms relaxed from where r²SCAN+rVV10 left them after a search in PBEsol, and corrected for its size, with r²SCAN+rVV10's changes of energy in a larger supercell of 114 atoms at four k-points", "program": "Our DFT code, after the semilocal runs in VASP 6.6.1, with our own scripts for the search, the relaxations and the size correction", "known_error": "As it's run here, 22 levels of single acceptors were 0.12 eV from measured ones on average, or 29% of their mean depth. It gave no value for 2 more, which may be the harder ones. The tests of the method as it's run here weren't blind: the calculation, and our rules for which values count, were refined after results on those cases had been seen, though nothing was fitted to them."}, "values": {"host_band_gap_eV": 1.51, "stable_charges": [0, -1], "transition_levels": [{"charges": "0/-1", "rests_on": "a hydrogen-like model with r²SCAN's band mass", "above_valence_band_eV": 0.09, "below_conduction_band_eV": 1.42, "kind": "shallow acceptor"}]}, "second_code": {"method": "For a random sample, VASP repeated this study in HSE06 with its own PAW files, from the same structures of r²SCAN's, which it relaxed. It shares the host's gap, the step from the supercell's k-point to the valence-band top, the permittivity and r²SCAN's changes in a larger supercell. It tried only the spins that r²SCAN had, and made no search for a lower state.", "formation_energy_from_the_elements_in_mid_gap": {"dft_eV": 1.78, "VASP_eV": 1.71, "difference_as_percent": -3.8}, "result": "Neither code has a settled deep level."}}, "DD-RSH-CAM": {"method": {"name": "DD-RSH-CAM supercell at one k-point, with the atoms relaxed from where r²SCAN+rVV10 left them after a search in PBEsol, and corrected for its size, with r²SCAN+rVV10's changes of energy in a larger supercell of 114 atoms at four k-points", "program": "Our DFT code, after the semilocal runs in VASP 6.6.1, with our own scripts for the search, the relaxations and the size correction", "known_error": "As it's run here, 20 levels of single acceptors were 0.53 eV from measured ones on average, or 122% of their mean depth, and mostly too deep. We count that as a miss. It gave no value for 4 more, which may be the harder ones. The tests of the method as it's run here weren't blind: the calculation, and our rules for which values count, were refined after results on those cases had been seen, though nothing was fitted to them."}, "values": {"host_band_gap_eV": 1.51, "stable_charges": [0, -1], "transition_levels": [{"charges": "0/-1", "above_valence_band_eV": 0.13, "below_conduction_band_eV": 1.38, "doubt": "Its hole may be widely spread, which in so small a cell makes it too deep"}]}, "second_code": {"method": "For a random sample, VASP repeated this study in DD-RSH-CAM with its own PAW files, from the same structures of r²SCAN's, which it relaxed. It shares the host's gap, the step from the supercell's k-point to the valence-band top, the permittivity and r²SCAN's changes in a larger supercell. It tried only the spins that r²SCAN had, and made no search for a lower state.", "levels_above_valence_band": {"(0/−1)": {"dft_eV": 0.13, "VASP_eV": 0.14, "difference_as_percent_of_the_gap": 0.7}}}}}, "agreement": "The functionals r²SCAN+rVV10, HSE06 and DD-RSH-CAM agree that this defect can turn negative (an acceptor level), and that it is stable at a charge of 0 and −1. A level counts here however deep it is, and needn't dope the crystal. The one level that can be compared is (0/−1): r²SCAN+rVV10, HSE06 and DD-RSH-CAM put it 6%, 6% and 9% of the way up their gaps, and differ by 3% of the gap. In r²SCAN+rVV10 and HSE06 it is taken as shallow, with a hydrogen-like model's depth. These results aren't independent: the hybrids start from r²SCAN+rVV10's structures and spins, or from each other's, and try no other charge, and r²SCAN+rVV10 takes HSE06's band edges.", "formation_energy_from_the_elements_in_mid_gap": {"about": "The guest comes from its element at 0 K, and any atom that it replaces returns to its own, so no compound limits their chemical potentials. The Fermi level is in the middle of HSE06's gap, and each method has its own lowest charge there. The elements have r²SCAN's structures and magnetic orders in each method, but for weak moments and moves worth under 0.05 eV, and any change that r²SCAN found in a larger supercell is added in each. Unless it's noted otherwise, the r²SCAN and rev-vdW-DF2 values are VASP's, shifted by our DFT code's difference from it on single points in r²SCAN. The HSE06 value comes from the same code and supercells as its levels, with no dispersion forces. The rev-vdW-DF2 value comes from single points in VASP on r²SCAN's structures and spins, at each charge within 0.5 eV of the lowest in r²SCAN. HSE06's and rev-vdW-DF2's formation energies haven't been checked against measurements.", "r²SCAN+rVV10": {"program": "VASP, shifted towards our DFT code", "charge": -1, "energy_eV": 1.84}, "HSE06": {"program": "our DFT code", "charge": -1, "energy_eV": 1.78, "by_charge_with_fermi_level_at_valence_band_top_eV": {"−1": 2.53}}, "rev-vdW-DF2": {"program": "VASP, shifted towards our DFT code", "charge": -1, "energy_eV": 1.76}, "agreement": {"on_the_sign": "they agree", "spread_eV": 0.08, "spread_as_percent_of_the_mean_size": 4}}, "explaining_quantities": {"about": "These are for the first supercell, and the charges that came out stable, except those whose energy is only an estimate. Each functional relaxes from the last one's structure, and stops once it's predicted to gain under 8 meV more (16 in r²SCAN, after its first step), so distances may be a few hundredths of an Å off its own minimum, or still the last one's. One k-point can split bonds that should be equal, by as much as 6% for a soft centre in a narrow gap, and so a splitting of that size doesn't show a real distortion. A guest's move off its site may be false too. Orbitals are Kohn–Sham ones at the supercell's one k-point, which misses the band edges, and count from that functional's own valence-band top with no correction for the cell's charge, so they aren't transition levels. The nearest atoms needn't all be bonded.", "host_band_edges_on_r²SCAN+rVV10's_structure_with_the_mean_potentials_aligned": {"r²SCAN+rVV10": {"valence_band_top_eV": 0.0, "conduction_band_bottom_eV": 1.12}, "HSE06": {"valence_band_top_eV": -0.2, "conduction_band_bottom_eV": 1.3}}, "host_static_permittivity_in_r²SCAN_principal_values": [6.3, 14.6, 14.6], "r²SCAN+rVV10": {"moments_and_shares": "within VASP's atomic spheres", "nearest_atoms_of_the_replaced_atom_Å": {"W": [2.52, 2.53, 2.53]}, "by_charge": {"-1": {"no_atom_moved_in_this_functional": true, "nearest_atoms_Å": {"W": [2.73, 2.74, 2.74], "Se": [3.31, 3.31, 3.32, 3.32, 3.32, 3.32]}, "guest_off_its_site_Å": 0.27, "largest_move_of_a_host_atom_Å": 0.03, "the_cell's_moment_μB": 0, "highest_filled_orbital": {"eV": 0.02, "percent_on_the_guest": 6}, "lowest_empty_orbital": {"eV": 1.52, "percent_on_the_guest": 0}}}}, "HSE06": {"moments_and_shares": "Hirshfeld's and Voronoi's, in our DFT code", "nearest_atoms_of_the_replaced_atom_Å": {"W": [2.52, 2.52, 2.52]}, "by_charge": {"-1": {"no_atom_moved_in_this_functional": true, "nearest_atoms_Å": {"W": [2.72, 2.73, 2.73], "Se": [3.31, 3.31, 3.32, 3.32, 3.32, 3.32]}, "guest_off_its_site_Å": 0.27, "largest_move_of_a_host_atom_Å": 0.03, "the_cell's_moment_μB": 0, "highest_filled_orbital": {"eV": -0.01, "percent_on_the_guest": 8}, "lowest_empty_orbital": {"eV": 1.94, "percent_on_the_guest": 1}}}}, "DD-RSH-CAM": {"moments_and_shares": "Hirshfeld's and Voronoi's, in our DFT code", "nearest_atoms_of_the_replaced_atom_Å": {"W": [2.52, 2.52, 2.52]}, "by_charge": {"0": {"nearest_atoms_Å": {"W": [2.71, 2.74, 2.75], "Se": [3.32, 3.32, 3.32, 3.32, 3.32, 3.32]}, "guest_off_its_site_Å": 0.28, "largest_move_of_a_host_atom_Å": 0.03, "the_cell's_moment_μB": 1, "moment_on_the_guest_μB": 0.09, "highest_filled_orbital": {"eV": -0.19, "percent_on_the_guest": 6}, "lowest_empty_orbital": {"eV": 0.27, "percent_on_the_guest": 9}}, "-1": {"no_atom_moved_in_this_functional": true, "nearest_atoms_Å": {"W": [2.72, 2.73, 2.73], "Se": [3.31, 3.31, 3.32, 3.32, 3.32, 3.32]}, "guest_off_its_site_Å": 0.27, "largest_move_of_a_host_atom_Å": 0.03, "the_cell's_moment_μB": 0, "highest_filled_orbital": {"eV": 0.0, "percent_on_the_guest": 9}, "lowest_empty_orbital": {"eV": 1.94, "percent_on_the_guest": 1}}}}}, "structure": {"host": {"relaxed_in": "r²SCAN+rVV10", "relaxed_by": "our DFT code", "cell": {"a": 3.3, "c": 13.151}, "sites": [["W", "2c", "1/3", "2/3", 0.25], ["Se", "4f", "1/3", "2/3", 0.6234]], "starting_structure": "a measured one from the Crystallography Open Database"}, "defect_in_r²SCAN+rVV10": {"supercell_vectors_Å": [[9.9, 0.0, 0.0], [4.95, 8.574, 0.0], [0.0, 0.0, 13.151]], "the_16_nearest_atoms_from_the_guest_by_charge_Å": {"-1": [["W", -1.66, -0.95, 1.94], ["W", 1.67, -0.96, 1.95], ["W", 0.0, 1.93, 1.95], ["Se", 3.3, 0.0, 0.29], ["Se", 1.65, 2.86, 0.29], ["Se", -3.31, 0.0, 0.28], ["Se", -1.66, 2.86, 0.29], ["Se", 1.65, -2.87, 0.29], ["Se", -1.66, -2.86, 0.29], ["Se", 1.65, -0.96, -2.98], ["Se", -1.66, -0.96, -2.98], ["Se", 0.0, 1.91, -2.99], ["Se", 0.0, 0.0, 3.57], ["W", 0.0, -3.82, 1.95], ["W", 3.31, 1.91, 1.94], ["W", -3.31, 1.91, 1.94]]}}}, "notes": {"on all the methods": ["Charges from +1 to −1 were calculated, in a supercell of 54 atoms whose images lie 9.9 Å apart. There, at one mean-value k-point, away from Γ, VASP relaxed 22 defect structures with PBEsol, and then, with r²SCAN+rVV10, the best at each charge that the defect held. A relaxation stops, often at its first step in the second functional, once it is predicted to gain under 4 meV more in the first or 8 meV in the second (16 after its first step), and that gain is counted. One that runs out of steps may have up to 50 meV left. The size correction (after Kumagai and Oba) uses a static permittivity of 6.4 to 14.6 by axis. That correction takes the crystal as uniform, and served for the search's comparisons of sites, structures and spins in PBEsol and r²SCAN+rVV10, and for relaxation energies. For the formation energies and levels it was then replaced, in each functional and supercell, by a like correction for a Gaussian charge in a stack of dielectric slabs, one for each layer, with 0.7 Å of vacuum between them and the same overall permittivities. That includes a dipole across the nearest gap between layers, whose size was matched to the far atoms' potentials. None of the tests against measurements used the slabs. Of the structures in PBEsol, 12 began from random distortions, at charges of +1, 0 and −1. Where PBEsol left other forms near the best there, the lowest few were relaxed in r²SCAN+rVV10 too. That stage found no clearly lower state that is counted.", "Each layer's mean position in its plane was held, since in a supercell one defect can make whole layers slide, as it couldn't in a large crystal.", "Only the nearest neighbours are listed, so longer bonds may be left out.", "Every value leaves out spin–orbit coupling, which in r²SCAN+rVV10 narrows the host's gap by 0.08 eV (7%).", "The host was relaxed with its symmetry kept. On a coarser k-mesh that both codes took, VASP's gap with the supercell's PAW files differs from our DFT code's in HSE06 by +0.019 eV (+1.3%), and in DD-RSH-CAM by +0.040 eV (+2.7%).", "DD-RSH-CAM's share of exact exchange comes from the electronic permittivity in r²SCAN, and wasn't made self-consistent. Fitted to the screening in the random-phase approximation on r²SCAN's bands, its inverse range is 1.36 Å⁻¹.", "The search can still miss a lower structure. In 91 settled defects of a random sample, twelve further random starting structures at each charge that they held lowered the least energy at some Fermi level by over 0.1 eV in 11, in r²SCAN's first supercell. The median of those falls was 0.4 eV (17% of the gap), and the largest 1.9 eV. Counting unstable charges too, 27 of 424 states fell by over 0.1 eV. This record's values include no such further random structures.", "To scale any error here, 0.1 eV is 6.7% of this crystal's gap in HSE06. The tests and other runs of ours that the methods' notes cite mostly used earlier builds of the programs."], "on r²SCAN+rVV10": ["Aligned by the mean electrostatic potential, HSE06's valence-band top lies 0.20 eV below r²SCAN+rVV10's, and its conduction-band bottom 0.18 eV above r²SCAN+rVV10's, whose gap is 1.12 eV with the supercell's settings. Unless it is said below, a deep level stays put while those edges move, so its depth changes by that edge's shift.", "With r²SCAN+rVV10, VASP also relaxed the states that are stable or nearly so in a larger supercell, of 114 atoms whose images lie 14.4 Å apart, and corrected them likewise. That changed their energies by −0.04 eV at +1, 0.00 eV at 0 and +0.02 eV at −1. In that cell they and the perfect crystal were last relaxed with four k-points in place of one, which by itself changed their energies by up to 0.01 eV, except that a state with a trapped or a widely spread carrier kept one, and takes that change from a state without it. The results include those changes, while the structures are the first cell's. Any other charge takes the change of the nearest one that was repeated. Counting from the valence-band top, the first cell alone gave (0/−1) shallow, about 0.093 eV from the valence-band top by a hydrogen-like model.", "The level (0/−1) is shallow: no deeper state of its hole was found by a search that began in PBEsol, and a hydrogen-like model with a calculated band mass of 0.84 free-electron masses binds it by roughly 0.093 eV.", "At a charge of −1, it has 3 W at 2.73 Å and 6 Se at 3.32 Å, where Se had 3 W at 2.53 Å and 6 Se at 3.30 Å, and lies 0.3 Å off the site.", "With the Fermi level at the valence-band top, the formation energy is 1.92 eV at a charge of +1. By these runs that charge is never stable, and in a larger cell the defect may not keep it.", "The chemical potentials rest on energies at 0 K in r²SCAN+rVV10, by our DFT code, of the elements, the host and any competing phases, each relaxed within its symmetry and searched for lower magnetic states in small cells. Those phases were picked from lists of known and predicted crystals by earlier calculations and learned potentials' estimates, so one may have been missed. Unmeasured cells that seem to be only the host with a little of the guest weren't counted."], "on HSE06": ["Our DFT code then relaxed the perfect cell and four of the defect's structures in HSE06, on the same lattice but without dispersion forces. The perfect cell's atoms moved by up to 0.01 Å, which gained 0.03 eV, and the defect's structures were given the same moves beforehand. The valence-band top and the gap of 1.51 eV are HSE06's by our DFT code for the crystal's own cell, whose atoms were relaxed likewise, but on a k-mesh and with its symmetry kept. That widened the gap by 0.01 eV.", "At each structure's end our DFT code searched for a lower electronic state, with the net spin free. The atoms were held in that search, so it can miss a state that is lower only once they have moved. For the states that count it found none more than 0.03 eV lower.", "With r²SCAN+rVV10, VASP also relaxed the states that are stable or nearly so in a larger supercell, of 114 atoms whose images lie 14.4 Å apart, and corrected them likewise. That changed their energies by −0.04 eV at +1, 0.00 eV at 0 and +0.02 eV at −1. In that cell they and the perfect crystal were last relaxed with four k-points in place of one, which by itself changed their energies by up to 0.01 eV, except that a state with a trapped or a widely spread carrier kept one, and takes that change from a state without it. HSE06 wasn't run in that cell, and its energies at those charges are given the same changes. Any other charge takes the change of the nearest one that was repeated.", "As the Fermi level rises through the gap, the defect's charge goes from 0 to −1. (0/−1) is shallow: no deeper state of its hole was found, and a hydrogen-like model with a calculated band mass of 0.84 free-electron masses binds it by roughly 0.093 eV. No positive state was found to be stable in the gap (though the crossing (+1/−1) lies only 0.05 eV inside the valence band).", "Counting from the valence-band top, the study from r²SCAN+rVV10's energies, in HSE06's gap of 1.50 eV on r²SCAN's structure, has (0/−1) shallow, about 0.093 eV from the valence-band top by a hydrogen-like model.", "At a charge of −1, it has 3 W at 2.73 Å and 2 Se at 3.31 Å, where Se had 3 W at 2.52 Å and 2 Se at 3.30 Å, and lies 0.3 Å off the site.", "The defect's own relaxation in HSE06 gained 0.00 eV at +1, 0.00 eV at 0 and 0.00 eV at −1.", "A shallow level's depth isn't the hybrid's own, since the model takes the mass and permittivity that the study in r²SCAN used."], "on DD-RSH-CAM": ["Our DFT code then relaxed the perfect cell and four of the defect's structures in DD-RSH-CAM, on the same lattice but without dispersion forces. The perfect cell's atoms moved by up to 0.01 Å, which gained 0.02 eV, and the defect's structures were given the same moves beforehand. The valence-band top and the gap of 1.51 eV are DD-RSH-CAM's by our DFT code for the crystal's own cell, whose atoms were relaxed likewise, but on a k-mesh and with its symmetry kept. That widened the gap by 0.01 eV. DD-RSH-CAM's share of exact exchange falls from 100% at short range to 8% at long range, which is the inverse of the crystal's electronic permittivity, and is half way between at 0.4 Å. Where a band edge is made of d levels whose shell isn't full, DD-RSH-CAM's gap can be far too wide: by 1 to 3 eV in the monoxides from MnO to NiO (Liu et al., 2020, J. Phys.: Condens. Matter 32, 015502). In our tests it is 0.7 eV too wide in TiO₂, whose shell is empty, and in LiCoO₂, whose cobalt has no moment, it is 6.5 eV where HSE06 gives 4.2.", "A carrier is widely spread in the hybrid. In so small a cell such a hole's exchange with itself and the size correction tend to make its level too deep, and it may really be shallow.", "At each structure's end our DFT code searched for a lower electronic state, with the net spin free. The atoms were held in that search, so it can miss a state that is lower only once they have moved. For the states that count it found none more than 0.03 eV lower.", "With r²SCAN+rVV10, VASP also relaxed the states that are stable or nearly so in a larger supercell, of 114 atoms whose images lie 14.4 Å apart, and corrected them likewise. That changed their energies by −0.04 eV at +1, 0.00 eV at 0 and +0.02 eV at −1. In that cell they and the perfect crystal were last relaxed with four k-points in place of one, which by itself changed their energies by up to 0.01 eV, except that a state with a trapped or a widely spread carrier kept one, and takes that change from a state without it. DD-RSH-CAM wasn't run in that cell, and its energies at those charges are given the same changes. Any other charge takes the change of the nearest one that was repeated.", "As the Fermi level rises through the gap, the defect's charge goes from 0 to −1. (0/−1) lies 0.13 eV above the valence-band top and 1.38 eV below the conduction-band bottom. No positive state was found to be stable in the gap (though the crossing (+1/0) lies only 0.11 eV inside the valence band).", "Counting from the valence-band top, the study from r²SCAN+rVV10's energies, in HSE06's gap of 1.5 eV, has (0/−1) shallow, about 0.093 eV from the valence-band top by a hydrogen-like model.", "At a charge of −1, it has 3 W at 2.73 Å and 2 Se at 3.31 Å, where Se had 3 W at 2.52 Å and 2 Se at 3.30 Å, and lies 0.3 Å off the site. At a charge of 0, with one unpaired electron and 48% of the atoms' spin on four W and one Sb, it has 3 W at 2.71 to 2.75 Å, where Se had 3 W at 2.52 Å, and lies 0.3 Å off the site.", "The defect's own relaxation in DD-RSH-CAM gained 0.00 eV at +1, 0.00 eV at 0 and 0.00 eV at −1. At a charge of 0 a carrier has a wide orbital, which in so small a cell gains up to 0.15 eV too much by exchange with itself, so it may be bound that much less."]}, "run_times": ["HSE06 single point, with a search for lower states, in our DFT code (54 atoms): 301 s on 8 vCPUs (AMD EPYC).", "HSE06 relaxation, with a search for lower states, in our DFT code, 5 runs (54 atoms): 198 to 2,809 s each on 8 vCPUs (AMD EPYC, Intel Xeon).", "HSE06 band edges of the host in our DFT code (6 atoms): 7 s on 16 vCPUs (AMD EPYC).", "HSE06 relaxation of the host's own cell in our DFT code (6 atoms): 26 s on 8 vCPUs (Intel Xeon).", "HSE06 band edges of the host in our DFT code (6 atoms): 41 s on 8 vCPUs (Intel Xeon).", "DD-RSH-CAM single point, with a search for lower states, in our DFT code (54 atoms): 548 s on 8 vCPUs (AMD EPYC).", "DD-RSH-CAM relaxation, with a search for lower states, in our DFT code, 5 runs (54 atoms): 205 to 2,688 s each on 8 vCPUs (AMD EPYC, Intel Xeon).", "DD-RSH-CAM band edges of the host in our DFT code (6 atoms): 7 s on 16 vCPUs (AMD EPYC).", "DD-RSH-CAM relaxation of the host's own cell in our DFT code (6 atoms): 17 s on 8 vCPUs (Intel Xeon).", "DD-RSH-CAM band edges of the host in our DFT code (6 atoms): 17 s on 8 vCPUs (AMD EPYC).", "HSE06 single point of a reference in our DFT code, 2 runs (2 to 3 atoms): 25 to 79 s each on 8 vCPUs (Intel Xeon).", "r²SCAN+rVV10 single point, with a search for lower states, in our DFT code, 2 runs (54 atoms): 95 to 150 s each on 8 vCPUs (AMD EPYC).", "r²SCAN+rVV10 single point of a reference in our DFT code, 2 runs (2 to 3 atoms): 3 to 10 s each on 8 vCPUs (AMD EPYC)."]}